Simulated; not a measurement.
{"formula": "Ca6Cu2Zn", "space_group": "Immm", "property": "plasma frequency and Fermi velocity", "method": {"name": "r²SCAN", "program": "The DFT code and BoltzTraP2 26.3.1", "known_error": "In our tests on 28 metals, its plasma frequencies missed the measured ones by 13% in the median and were mostly too high, most of all in the magnets Fe and FeSn, at 1.7 and 2.6 times the measured."}, "notes": ["BoltzTraP2 interpolated the bands from 3736 irreducible k-points. The sums over the Fermi surface are at 300 K, without spin–orbit coupling. The plasma frequency is Drude's, unscreened. All electrons are taken to have one mean free path λ, which isn't calculated. Correlations that make electrons heavier are left out.", "These are the figures of the magnetic order that is given, and can change much with that order."], "caution": "The crystal's structure or ground state is in some doubt; see the notes after the results.", "structure": {"cell": {"a": 9.755, "b": 10.111, "c": 10.737}, "sites": [["Ca", "8l", 0, 0.305, 0.2342], ["Ca", "8m", 0.1991, 0, 0.1736], ["Ca", "8n", 0.283, 0.3191, 0], ["Cu", "4g", 0, 0.127, 0], ["Cu", "4i", 0, 0, 0.3867], ["Zn", "2b", 0, 0.5, 0.5], ["Zn", "2d", 0.5, 0, 0.5]], "relaxed_in": "r²SCAN", "starting_structure": "a calculated one from the Alexandria database"}, "values": {"plasma_frequency_eV": 2.41, "rms_fermi_velocity_1e5_m_per_s": 2.74, "resistivity_times_mean_free_path_1e-16_ohm_m2": 25.5, "lowest_plasma_frequency_eV": 2.15, "highest_plasma_frequency_eV": 2.75, "resistivity_times_mean_free_path_along_best_axis_1e-16_ohm_m2": 20.3, "resistivity_times_mean_free_path_along_worst_axis_1e-16_ohm_m2": 30.4, "spin_polarisation_of_current_percent": -4}, "ground_state": {"method": "r²SCAN", "program": "dft", "energy_above_hull_meV_per_atom": 41, "magnetic_order": "ferromagnetic"}, "notes_on_the_results": {"notes": ["The plasma frequency is 2.75 eV along b, 2.28 along c and 2.15 along a, with a root mean square of 2.41.", "The resistivity times λ is 20.3 × 10⁻¹⁶ Ω m² along b, 28.1 along c and 30.4 along a, with a harmonic mean of 25.5.", "The mean plasma frequency is 1.66 eV for the majority spin and 1.74 eV for the minority spin, which add in squares. In these sums the two spins have 0.44 and 0.43 states per eV and atom, with root-mean-square velocities of 2.67 and 2.80 × 10⁵ m/s. With one relaxation time, the current's spin polarisation is 4%, in favour of the minority spin.", "The remaining notes are on the crystal's structure and ground state.", "DFT often gives a metal weak moments that the real one lacks, so this one's may not be real."]}, "run_times": {"this_property": ["r²SCAN single point with band energies, 20 runs (18 atoms, 192 k-points, spin-polarised): from 50 s (bands at 74 k-points) to 8.6 min (bands at 467 k-points) on 16 vCPUs, summing to 80 min.", "BoltzTraP2, band interpolation and Boltzmann transport, 5 runs (18 atoms, 24 bands): from 3 s (38 irreducible k-points) to 18 s (1,245 irreducible k-points) on 4 vCPUs (AMD EPYC), summing to 38 s.", "BoltzTraP2, band interpolation and Boltzmann transport (18 atoms, 24 bands, 3,736 irreducible k-points): 57 s on 32 vCPUs (Intel Xeon).", "Together these used 22 vCPU-hours."]}}